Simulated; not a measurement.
{"formula": "CeThS4", "space_group": "P4/mmm", "property": "effective masses", "method": {"name": "r²SCAN without spin–orbit coupling or phonons, as the bare bands' conductivity masses, averaged over each edge's carriers at 300 K", "program": "The DFT code and BoltzTraP2 26.3.1"}, "notes": ["A carrier's mass is the harmonic mean over directions.", "The distance to the next band is the least at one k-point, among the states within 0.1 eV of the edge.", "In reality an actinide's 5f bands are much changed by spin–orbit coupling and by correlation, which are left out, so the figures for any edge that is made of them are only a rough guide.", "The remaining notes are on the crystal's structure and ground state.", "r²SCAN leaves the 4f electron of trivalent Ce at the Fermi level, which can make an insulator a metal. A partly filled 4f shell has several states in r²SCAN, and a calculation can end in one that is up to 0.1 eV per atom above the lowest."], "caution": "Some of these results are doubtful; see the notes after them.", "structure": {"cell": {"a": 4.685, "c": 6.619}, "sites": [["Ce", "1a", 0, 0, 0], ["Th", "1d", 0.5, 0.5, 0.5], ["S", "4i", 0, 0.5, 0.247]], "relaxed_in": "r²SCAN", "starting_structure": "a calculated one from the Alexandria database"}, "values": {"electron_mass_mₑ": 11, "electron_masses_by_direction_mₑ": {"in the ab plane": 10, "along c": 14}, "electron_density_of_states_mass_mₑ": 11, "effective_density_of_conduction_states_at_300_K_per_cm3": 8.9e+20, "conduction_bottom_at": "A", "distance_to_the_next_conduction_band_eV": 0.0, "hole_mass_mₑ": 0.69, "hole_masses_by_direction_mₑ": {"in the ab plane": 0.78, "along c": 0.56}, "hole_density_of_states_mass_mₑ": 2.2, "effective_density_of_valence_states_at_300_K_per_cm3": 8.1e+19, "valence_top_at": "X", "distance_to_the_next_valence_band_eV": 0.12}, "ground_state": {"method": "r²SCAN", "program": "dft", "energy_above_hull_meV_per_atom": 28, "magnetic_order": "none"}, "notes_on_the_results": {"notes": ["HSE06 puts the conduction bottom at R, so the electrons' masses may differ from these.", "The gap of these bands, 0.89 eV, is well under HSE06's with spin–orbit coupling, 1.56, so their edges may be other states than the real ones, or have other shapes.", "The conduction band may be cerium's 4f, which r²SCAN misplaces.", "The remaining notes are on the crystal's structure and ground state.", "At its size, the gap in r²SCAN is typically 20 to 40% too narrow, by our tests, and can be under half the real one.", "Its Ce comes out tetravalent, with no moment, which is doubtful in a compound without N, O, F or Cl: in our tests Ce was trivalent in all 30 such compounds that had a gap and a measured structure, though most of their formulas ask for that. So the real crystal, if it exists, may have moments on Ce, and then a narrower gap or none, whatever the method's usual error."], "on_the_method": {"known_error": "We have no test on bands as narrow as its electrons', whose masses depend strongly on the functional, and whose real carriers often hop as small polarons."}}, "run_times": {"this_property": ["r²SCAN single point with band energies, 3 runs (6 atoms, 150 k-points): from 9 s (bands at 251 k-points) to 12 s (bands at 182 k-points) on 4 vCPUs, summing to 31 s.", "r²SCAN single point with band energies, 3 runs (6 atoms, 150 k-points): from 6 s (bands at 273 k-points) to 9 s (bands at 320 k-points) on 16 vCPUs (AMD EPYC), summing to 21 s.", "BoltzTraP2, band interpolation and Boltzmann transport (6 atoms, 11 bands, 716 irreducible k-points): 44 s on 4 vCPUs (AMD EPYC).", "Together these used 11 vCPU-minutes."]}}